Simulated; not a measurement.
{"formula": "Ti2MnNiPt2Al2", "space_group": "P-4m2", "property": "orbital make-up of the electronic states", "method": {"name": "r²SCAN, with Löwdin's projections of the states", "program": "our DFT code", "known_error": "In our tests on 61 crystals, our DFT code and VASP agreed within 0.05 eV on a centre and 1 point on a share nine times in ten, but another choice of orbitals often changes a share by 10 to 60% of itself, and typically moves a centre by 0.1 eV, or by 0.3 for an early metal's d and 0.7 for a metal's p."}, "notes": ["Our DFT code projects the states on free atoms' orbitals, made orthogonal by Löwdin's method, and our own script averages over energy, so counts and shares are approximate.", "A shell's centre is the mean energy of the middle 80% of its filled states, over all its element's atoms, and its marks are the means around their 10% and 90% points. Its count includes its share of the bonds, so a formally empty shell has one too.", "Energies are from the Fermi level, and states are counted down to −12 eV, or −17 for Ti 3d and Al 3p. A shell may have gaps between its marks, so its centre is a mean and needn't be a level. Weight in a distant band can pull a mark far out, and the centre too.", "Densities of states are of both spins, and are converged to about 5%, except beside narrow peaks and in dips. Those at the Fermi level are averaged over about 0.1 eV, so beside a steep edge they take in its tail.", "The rest of the states lies in shells that aren't named, such as most elements' outer s, or in no orbital, as between the atoms. Most metals' empty p shells aren't projected on, so their neighbours' counts and shares take in part of that weight.", "These states are calculated without spin–orbit coupling, which would split Pt 5d."], "structure": {"cell": {"a": 4.26, "c": 6.059}, "sites": [["Ti", "2g", 0, 0.5, 0.2499], ["Mn", "1a", 0, 0, 0], ["Ni", "1c", 0.5, 0.5, 0.5], ["Pt", "1b", 0.5, 0.5, 0], ["Pt", "1d", 0, 0, 0.5], ["Al", "2g", 0, 0.5, 0.7476]], "relaxed_in": "r²SCAN", "starting_structure": "a calculated one from the Open Quantum Materials Database"}, "values": {"filled_shells": {"Ti 3d": {"electrons_per_atom": 2.9, "centre_eV": -3.0, "lower_mark_eV": -6.1, "upper_mark_eV": -0.8}, "Mn 3d": {"electrons_per_atom": 6.1, "centre_eV": -1.65, "lower_mark_eV": -3.7, "upper_mark_eV": -1.1}, "Ni 3d": {"electrons_per_atom": 8.9, "centre_eV": -2.08, "lower_mark_eV": -3.5, "upper_mark_eV": -0.8}, "Pt 5d": {"electrons_per_atom": 8.9, "centre_eV": -5.04, "lower_mark_eV": -6.3, "upper_mark_eV": -3.0}, "Al 3p": {"electrons_per_atom": 2.6, "centre_eV": -4.18, "lower_mark_eV": -7.1, "upper_mark_eV": -1.4}}, "states_at_the_fermi_level_per_eV_per_atom": 0.41, "mean_states_per_eV_per_atom_in_ranges_from_the_fermi_level": {"−1.5 to 0 eV": 0.64, "−0.3 to 0 eV": 0.36, "0 to 0.3 eV": 0.51, "0 to 1.5 eV": 1.05}, "shares_at_the_fermi_level_percent": {"Ti 3d": 35, "Ni 3d": 22, "Pt 5d": 15, "Al 3p": 11, "Mn 3d": 8, "the rest": 9}, "states_at_the_fermi_level_per_eV_per_atom_of_its_element": {"Ti 3d": 0.58, "Mn 3d": 0.27, "Ni 3d": 0.71, "Pt 5d": 0.24, "Al 3p": 0.19}}, "ground_state": {"method": "r²SCAN", "program": "our DFT code", "energy_above_hull_meV_per_atom": 41, "magnetic_order": "none"}, "notes_on_the_results": {"notes": ["Within 1.5 eV of the Fermi level the density of states, per eV and atom and averaged over about 0.1 eV, is highest (1.61) at +1.45 eV. Within 1.5 eV of the Fermi level it is lowest (0.24) at −1.00 eV."]}, "run_times": {"this_property": ["Our DFT code, r²SCAN single point with density of states (8 atoms, 384 k-points, 2,816-point k-mesh for the density of states): 23 s on 16 vCPUs (AMD EPYC)."]}}